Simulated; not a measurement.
{"formula": "Cu2MgSiSeS3", "space_group": "Cm", "property": "lattice thermal conductivity", "of": {"temperature_K": 300}, "method": {"name": "the phonons' Boltzmann equation with three-phonon, four-phonon and isotope scattering, and wave-like tunnelling between branches, on forces from r²SCAN", "program": "The DFT code, phono3py 4.13 and FourPhonon 1.3, with our own scripts for the force constants", "known_error": "In our test of r²SCAN near 300 K on 44 crystals that are bonded in three dimensions, it lay typically 13% above single crystals' measured values and 50% above polycrystals', and one in ten was off by a factor of 2."}, "notes": ["Se and S are ordered here on sites with like surroundings, over which a real sample may mix them at random. The conductivity is the ordered model's. Scattering by disorder is left out, so the disordered alloy's may be several times lower, above all where it mixes unlike masses.", "The conductivity is a mean over directions, for the perfect lattice as it is at 0 K, whether or not that survives to this temperature.", "The force constants were fitted to the forces in 178 randomly displaced supercells, with Born charges found by perturbation theory with r²SCAN.", "The strongest bonds set the cubic forces' share, which says little of a loosely held atom.", "The carriers' medians are weighted by the heat that each mode carries, and that of the free path needn't be the product of the other two. These medians follow whichever modes still carry the heat, so more scattering can raise them.", "Branches are counted from the lowest at each wavevector.", "The phonons' mesh has 1,458 wavevectors, and a listed mode's share of the heat is that of all its equivalent wavevectors together. The modes nearest Γ also stand for the longer waves that the mesh misses, so their shares, and those of the lowest frequencies, depend on the mesh.", "Tunnelling between branches is in the conductivity, and is left out of the shares of the heat and of the medians.", "The grains' walls are taken to scatter every phonon. The values by axis within one grain have the bulk crystal's tunnelling.", "Wavevectors q are in the reciprocal axes of the conventional cell.", "The remaining notes are on the crystal's structure and ground state.", "r²SCAN puts Cu's and Ag's filled d levels too high, so such a compound's gap is typically 0.6 to 1.1 eV too narrow, and can close."], "values": {"conductivity_W_per_m_K": 5.3, "conductivity_by_axis_W_per_m_K": {"a": 5.5, "b": 5.7, "c": 5.2}, "principal_conductivities_W_per_m_K": [4.8, 5.6, 5.7], "isotopically_pure_conductivity_W_per_m_K": 5.4, "conductivity_in_100_nm_grains_W_per_m_K": 2.5, "conductivity_by_axis_within_one_100_nm_grain_W_per_m_K": {"a": 2.4, "b": 2.9, "c": 2.3}, "frequency_below_which_heat_is_carried_in_100_nm_grains_cm-1": {"50%": 50, "90%": 138}, "percent_of_heat_by_the_lowest_three_branches_in_100_nm_grains": 78, "lattice_thermal_diffusivity_mm2_per_s": 2.8, "isochoric_heat_capacity_MJ_per_m3_K": 1.89, "heat_carriers": {"median_free_path_nm": 140, "median_speed_km_per_s": 2.7, "median_lifetime_ps": 40, "percent_of_heat_capacity_that_carries_half_the_heat": 0.32}, "frequency_below_which_heat_is_carried_cm-1": {"50%": 35, "90%": 79}, "percent_of_heat_by_frequency_cm-1": {"0 to 20": 21, "20 to 40": 36, "40 to 60": 27, "60 to 80": 6, "80 to 100": 2, "100 to 120": 1, "120 to 140": 2, "over 140": 5}, "percent_of_heat_by_branch": {"1": 38, "2": 34, "3": 18, "4": 1, "5": 1, "6": 1, "7 to 24": 8}, "modes_that_carry_the_most_heat": [{"branch": 1, "at": "q = (1/9, 1/9, 0)", "equivalent_wavevectors": 4, "frequency_cm-1": 20, "speed_km_per_s": 3.1, "lifetime_ps": 170, "percent_of_heat": 3.5}, {"branch": 1, "at": "q = (0, 1/9, 0)", "equivalent_wavevectors": 2, "frequency_cm-1": 11, "speed_km_per_s": 2.2, "lifetime_ps": 570, "percent_of_heat": 3.0}, {"branch": 2, "at": "q = (1/9, 0, 0)", "equivalent_wavevectors": 2, "frequency_cm-1": 16, "speed_km_per_s": 2.7, "lifetime_ps": 300, "percent_of_heat": 3.0}, {"branch": 2, "at": "q = (1/9, 0, −1/9)", "equivalent_wavevectors": 2, "frequency_cm-1": 16, "speed_km_per_s": 2.6, "lifetime_ps": 300, "percent_of_heat": 2.8}, {"branch": 1, "at": "q = (1/9, 0, −1/9)", "equivalent_wavevectors": 2, "frequency_cm-1": 15, "speed_km_per_s": 2.6, "lifetime_ps": 280, "percent_of_heat": 2.6}, {"branch": 1, "at": "q = (1/9, 1/9, −1/9)", "equivalent_wavevectors": 4, "frequency_cm-1": 19, "speed_km_per_s": 2.9, "lifetime_ps": 140, "percent_of_heat": 2.6}, {"branch": 2, "at": "q = (0, 1/9, 0)", "equivalent_wavevectors": 2, "frequency_cm-1": 17, "speed_km_per_s": 3.5, "lifetime_ps": 170, "percent_of_heat": 2.1}, {"branch": 3, "at": "q = (1/9, 0, 0)", "equivalent_wavevectors": 2, "frequency_cm-1": 35, "speed_km_per_s": 5.6, "lifetime_ps": 49, "percent_of_heat": 2.1}], "heat_capacity_weighted_anharmonic_linewidth_percent_of_frequency": 2.7, "cubic_forces_at_classical_thermal_displacements_percent_of_harmonic": 20, "four_phonon_percent_of_heat_carrying_phonons_scattering": 12, "tunnelling_percent_of_conductivity": 3}, "structure": {"cell": {"a": 7.73, "b": 7.718, "c": 6.441, "beta": 126.28}, "sites": [["Cu", "4b", 0, 0.236, 0], ["Mg", "2a", 0.4921, 0, 0.4727], ["Si", "2a", 0.9837, 0, 0.4826], ["Se", "2a", 0.3494, 0, 0.746], ["S", "2a", 0.8867, 0, 0.7336], ["S", "4b", 0.3639, 0.2769, 0.234]], "relaxed_in": "r²SCAN", "starting_structure": "a calculated one from the Open Quantum Materials Database"}, "ground_state": {"method": "r²SCAN", "program": "dft", "energy_above_hull_meV_per_atom": 15, "magnetic_order": "none"}, "notes_on_the_results": {"notes": ["The direction of the lowest principal value lies 13° from the normal to a and b.", "The conductivity would be 14% higher without four-phonon scattering, and unchanged in the relaxation-time approximation.", "Our own correction for the longest sound waves, which phono3py's mesh samples poorly, gives 17% of the conductivity.", "Tunnelling isn't calculated again for the mean values without four-phonon scattering, with one isotope of each element and in grains, but is held at 0.14 W/(m K).", "By the fitted force constants, the lowest optical mode at Γ is 77 cm⁻¹, with 44% of its kinetic energy on Cu, 28% on Se, 13% on S and 13% on Mg; and the lowest mode of the waves that double the cell, at q = (1, 0, 1/2), is 55 cm⁻¹, with 70% of its kinetic energy on Cu, 16% on Se and 13% on S.", "A separate calculation of its harmonic spectrum, by frozen waves, found no imaginary mode at its own wavevectors."]}, "run_times": {"this_property": ["Drawing of randomly displaced supercells: 2 s on 4 vCPUs (Intel Xeon).", "r²SCAN single point, 74 runs: from 8 s (40 atoms, 12 k-points) to 23 s (40 atoms, 24 k-points) on 16 vCPUs (AMD EPYC), summing to 15 min.", "r²SCAN single point, 108 runs: from 14 s (24 atoms, 12 k-points) to 40 s (40 atoms, 2×2×2 k-mesh) on 4 vCPUs (AMD EPYC), summing to 45 min.", "r²SCAN DFPT permittivity and Born charges with their ground state (8 atoms, 100 k-points, further k-points of its own for the field's response): 33 s on 16 vCPUs (AMD EPYC).", "phono3py and FourPhonon, phonon Boltzmann transport with three-phonon scattering and randomly sampled four-phonon processes, after a fit of force constants to given forces (8 atoms, 1,458 three-phonon q-points): 4.2 min on 16 vCPUs (Intel Xeon).", "Together these used 8.3 vCPU-hours."]}}